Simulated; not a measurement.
{"formula": "ZrCl3", "space_group": "C2/m", "property": "lattice thermal conductivity", "of": {"temperature_K": 300}, "method": {"name": "the phonons' Boltzmann equation with three-phonon, four-phonon and isotope scattering, and wave-like tunnelling between branches, on forces from r²SCAN+rVV10", "program": "The DFT code, phono3py 4.13 and FourPhonon 1.3, with our own scripts for the force constants", "known_error": "In our test of r²SCAN+rVV10 near 300 K on 14 crystals of layers or chains, and none of molecules, it was typically a factor of 1.4 from the measured value, and mostly too high."}, "notes": ["The conductivity is a mean over directions, for the perfect lattice as it is at 0 K, whether or not that survives to this temperature.", "The force constants were fitted to the forces in 178 randomly displaced supercells, with Born charges found by perturbation theory with r²SCAN.", "Across weak bonds the value is the least sure: in three layered crystals, other random supercells moved it by 11 to 24%, and the ratio of the best direction to the worst by up to 37%.", "The strongest bonds set the cubic forces' share, which says little of a loosely held atom.", "The carriers' medians are weighted by the heat that each mode carries, and that of the free path needn't be the product of the other two. These medians follow whichever modes still carry the heat, so more scattering can raise them.", "The carriers' speed along a direction is only its part that way, and the figures that name no direction are of the mean.", "Branches are counted from the lowest at each wavevector.", "The phonons' mesh has 1,694 wavevectors, and a listed mode's share of the heat is that of all its equivalent wavevectors together. The modes nearest Γ also stand for the longer waves that the mesh misses, so their shares, and those of the lowest frequencies, depend on the mesh.", "Tunnelling between branches is in the conductivity, and is left out of the shares of the heat and of the medians.", "An element's sites are numbered in the order in which the structure lists them.", "Wavevectors q are in the reciprocal axes of the conventional cell."], "caution": "The crystal's structure or ground state is in some doubt; see the notes after the results.", "values": {"conductivity_W_per_m_K": 2.2, "conductivity_by_axis_W_per_m_K": {"a": 2.6, "b": 3.2, "c": 0.83}, "isotopically_pure_conductivity_W_per_m_K": 2.3, "conductivity_in_100_nm_grains_W_per_m_K": 1.7, "conductivity_by_axis_within_one_100_nm_grain_W_per_m_K": {"a": 2.0, "b": 2.4, "c": 0.66}, "frequency_below_which_heat_is_carried_in_100_nm_grains_cm-1": {"50%": 45, "90%": 120}, "percent_of_heat_by_the_lowest_three_branches_in_100_nm_grains": 82, "lattice_thermal_diffusivity_mm2_per_s": 1.5, "isochoric_heat_capacity_MJ_per_m3_K": 1.51, "heat_carriers": {"median_free_path_nm": 23, "median_speed_km_per_s": 2.1, "median_lifetime_ps": 9.5, "percent_of_heat_capacity_that_carries_half_the_heat": 1.4}, "heat_carriers_along_the_best_direction": {"median_speed_km_per_s": 1.9, "median_lifetime_ps": 9.7, "percent_of_heat_capacity_that_carries_half_the_heat": 0.72}, "heat_carriers_along_the_worst_direction": {"median_speed_km_per_s": 1.2, "median_lifetime_ps": 10, "percent_of_heat_capacity_that_carries_half_the_heat": 0.53}, "frequency_below_which_heat_is_carried_cm-1": {"50%": 40, "90%": 98}, "percent_of_heat_by_frequency_cm-1": {"0 to 20": 13, "20 to 40": 37, "40 to 60": 27, "60 to 80": 10, "80 to 100": 3, "100 to 120": 2, "120 to 140": 2, "140 to 160": 1, "160 to 180": 0, "180 to 200": 1, "over 200": 4}, "percent_of_heat_by_branch": {"1": 20, "2": 26, "3": 41, "4": 1, "5": 2, "6": 1, "7 to 24": 10}, "modes_that_carry_the_most_heat": [{"branch": 3, "at": "q = (0, 1/7, 0)", "equivalent_wavevectors": 2, "frequency_cm-1": 20, "speed_km_per_s": 4.5, "lifetime_ps": 82, "percent_of_heat": 3.3}, {"branch": 3, "at": "q = (0, 1/7, 1/11)", "equivalent_wavevectors": 4, "frequency_cm-1": 22, "speed_km_per_s": 4.1, "lifetime_ps": 36, "percent_of_heat": 2.2}, {"branch": 3, "at": "q = (1/11, 1/7, 0)", "equivalent_wavevectors": 4, "frequency_cm-1": 28, "speed_km_per_s": 4.2, "lifetime_ps": 29, "percent_of_heat": 1.8}, {"branch": 3, "at": "q = (1/11, 0, 0)", "equivalent_wavevectors": 2, "frequency_cm-1": 19, "speed_km_per_s": 4.0, "lifetime_ps": 52, "percent_of_heat": 1.8}, {"branch": 3, "at": "q = (1/11, 1/7, 1/11)", "equivalent_wavevectors": 4, "frequency_cm-1": 28, "speed_km_per_s": 4.0, "lifetime_ps": 29, "percent_of_heat": 1.6}, {"branch": 2, "at": "q = (1/11, 1/7, 0)", "equivalent_wavevectors": 4, "frequency_cm-1": 15, "speed_km_per_s": 2.2, "lifetime_ps": 67, "percent_of_heat": 1.2}, {"branch": 3, "at": "q = (1/11, 1/7, −1/11)", "equivalent_wavevectors": 4, "frequency_cm-1": 30, "speed_km_per_s": 4.0, "lifetime_ps": 20, "percent_of_heat": 1.1}, {"branch": 3, "at": "q = (1/11, 0, 1/11)", "equivalent_wavevectors": 2, "frequency_cm-1": 21, "speed_km_per_s": 3.8, "lifetime_ps": 42, "percent_of_heat": 1.1}], "heat_capacity_weighted_anharmonic_linewidth_percent_of_frequency": 2.1, "cubic_forces_at_classical_thermal_displacements_percent_of_harmonic": 19, "four_phonon_percent_of_heat_carrying_phonons_scattering": 14, "tunnelling_percent_of_conductivity": 5}, "structure": {"cell": {"a": 6.303, "b": 10.613, "c": 6.071, "beta": 90.25}, "sites": [["Zr", "4g", 0, 0.1426, 0], ["Cl", "4i", 0.1731, 0, 0.7286], ["Cl", "8j", 0.1783, 0.3266, 0.7655]], "relaxed_in": "r²SCAN+rVV10", "starting_structure": "a calculated one from the Materials Project"}, "ground_state": {"method": "r²SCAN+rVV10", "program": "dft", "energy_above_hull_meV_per_atom": 4, "magnetic_order": "none", "kind_of_order_is_decided_in_this_method": false}, "notes_on_the_results": {"notes": ["The conductivity would be 18% higher without four-phonon scattering, and 4% lower in the relaxation-time approximation.", "Our own correction for the longest sound waves, which phono3py's mesh samples poorly, gives 8% of the conductivity.", "The grains' walls are taken to scatter every phonon. The conductivity in grains includes 0.10 W/(m K) of tunnelling, which was calculated again with the walls' scattering added to the modes' widths. The values by axis within one grain include tunnelling.", "Tunnelling isn't calculated again for the mean values without four-phonon scattering and with one isotope of each element, but is held at 0.10 W/(m K).", "By the fitted force constants, the lowest optical mode at Γ is 87 cm⁻¹, with 78% of its kinetic energy on Cl (66% on Cl2 and 11% on Cl1) and 22% on Zr; and the lowest mode of the waves that double the cell, at q = (0, 0, 1/2), is 18 cm⁻¹, moving the atoms mostly along a, with 50% of its kinetic energy on Zr and 50% on Cl (37% on Cl2 and 12% on Cl1). Under 40 cm⁻¹ the fit can be off by tens of cm⁻¹, and can hide a weak instability. A mode can be low because its atoms are heavy, so these shares needn't show which atom is held most loosely.", "A separate calculation of its harmonic spectrum, by frozen waves, found no imaginary mode at its own wavevectors.", "The remaining notes are on the crystal's structure and ground state.", "The crystal's relaxation began in space group P-31m with 8 atoms in the primitive cell, and didn't keep that symmetry.", "A rougher run with a net moment of 1 μB held in the primitive cell lay 6.8 meV per atom lower, so a state with moments probably lies lower.", "At its size, the gap in r²SCAN+rVV10 is typically 20 to 40% too narrow, by our tests, and can be under half the real one."]}, "run_times": {"this_property": ["Drawing of randomly displaced supercells: 1 s on 4 vCPUs (AMD EPYC).", "r²SCAN+rVV10 single point, 134 runs: from 4 s (32 atoms, 2×2×2 k-mesh) to 19 s (40 atoms, 2×2×2 k-mesh) on 16 vCPUs, summing to 18 min.", "r²SCAN+rVV10 single point, 48 runs: from 8 s (24 atoms, 2×2×2 k-mesh) to 14 s (24 atoms, 12 k-points) on 4 vCPUs (AMD EPYC), summing to 9.2 min.", "r²SCAN DFPT permittivity and Born charges with their ground state (8 atoms, 180 k-points, further k-points of its own for the field's response): 9 s on 16 vCPUs (AMD EPYC).", "phono3py and FourPhonon, phonon Boltzmann transport with three-phonon scattering and randomly sampled four-phonon processes, after a fit of force constants to given forces (8 atoms, 1,694 three-phonon q-points): 6.2 min on 16 vCPUs (Intel Xeon).", "Together these used 7.1 vCPU-hours."]}}